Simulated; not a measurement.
{"formula": "RbMnScS3", "space_group": "Cmcm", "property": "refractive index and optical absorption", "method": {"name": "r²SCAN by independent particles, moved to HSE06's gap, without excitons, local fields, phonons or spin–orbit coupling", "program": "dft", "known_error": "We have no test on magnets, and in our tests on 54 other crystals with direct gaps over 1.2 eV, it missed the refractive index measured below the gap by 3% on average."}, "notes": ["In a magnet one shift for all transitions is crude, and those within an ion's own shell, which colour many such crystals, are missing.", "The onsets share the error of HSE06's gap. In our tests on 44 magnetic insulators of 3d metals, HSE06 missed the measured gap, mostly an edge of absorption, by 0.7 eV on average, and was usually too wide.", "The remaining notes are on the crystal's structure and ground state.", "r²SCAN can choose the wrong magnetic order, or give one to a crystal that really has none."], "caution": "The crystal's structure or ground state is in some doubt; see the notes after the results.", "values": {"refractive_index_at_long_wavelengths": 2.26, "electronic_permittivity": 5.11, "refractive_index_at_589_nm": 2.42, "refractive_index_at_589_nm_by_polarisation": {"along a": 2.5, "along b": 2.19, "along c": 2.55}, "birefringence_at_long_wavelengths": 0.246, "birefringence_at_589_nm": 0.358, "abbe_number": 8.8, "onset_of_direct_absorption_at_1_per_μm_eV": 2.96, "onset_above_band_gap_eV": 0.16, "onset_of_direct_absorption_at_10_per_μm_eV": 3.16, "direct_absorption_at_589_nm_per_μm": 0, "efficiency_of_an_ideal_solar_cell_0.5_μm_thick_by_direct_absorption_percent": 5.2}, "structure": {"cell": {"a": 3.856, "b": 14.791, "c": 10.185}, "sites": [["Rb", "4c", 0, 0.2603, 0.25], ["Mn", "4c", 0, 0.5387, 0.25], ["Sc", "4a", 0, 0, 0], ["S", "4c", 0, 0.9456, 0.25], ["S", "8f", 0, 0.385, 0.5503]], "relaxed_in": "r²SCAN", "starting_structure": "a calculated one from the Alexandria database"}, "ground_state": {"method": "r²SCAN", "program": "dft", "energy_above_hull_meV_per_atom": 17, "magnetic_order": "antiferromagnetic"}, "notes_on_the_results": {"notes": ["Every transition is moved up by 1.05 eV, which makes the least direct gap 2.82 eV, as in HSE06. The band gap in HSE06 is 2.80 eV, and without phonons nothing is absorbed between the two.", "The transition across r²SCAN's least direct gap is forbidden or nearly so: its Kane energy 2|p|²/m is under 0.01 eV. The first transition at that point whose mean Kane energy is 1 eV or more lies 1.27 eV higher.", "Some polarisation reaches 1 per μm at 2.93 eV, and at 3.13 eV all of them do, a spread of 0.19 eV. By axis, it is first reached at 2.93 eV along a, 3.13 eV along b and 2.95 eV along c.", "Up to 10 eV, the mean ε₂, smoothed by 0.1 eV, has peaks of 6.0 at 3.6 eV, 4.6 at 4.2 eV, 5.0 at 6.0 eV and 5.1 at 6.8 eV.", "Sunlight (AM1.5G) offers 3.1 mA/cm² above the band gap of 2.80 eV, of which a film 500 nm thick on a mirror, with no reflection at its front, absorbs 2.3. With only the radiative loss of a perfect absorber with that gap, a film's efficiency would be 5.2%.", "The remaining notes are on the crystal's structure and ground state.", "Without a U, the gap in r²SCAN of a compound with moments on an open d shell can be several times too narrow."]}, "run_times": {"this_property": ["HSE06 single point with band energies (24 atoms, 12 k-points, bands at 9 k-points, spin-polarised): 98 s on 16 vCPUs (Intel Xeon).", "r²SCAN single point with independent-particle optics (24 atoms, 72 k-points, 36-point k-mesh for the optics, 253 bands, k·p interpolation between the k-points, spin-polarised): 3.4 min on 16 vCPUs (Intel Xeon).", "r²SCAN single point with independent-particle optics (24 atoms, 72 k-points, 1 k-point for the optics, 81 empty bands, spin-polarised): 83 s on 16 vCPUs (Intel Xeon).", "Together these used 1.7 vCPU-hours."]}}